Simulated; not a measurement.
{"formula": "RaTa2V2O11", "space_group": "R-3m", "property": "refractive index and optical absorption", "method": {"name": "r²SCAN by independent particles, moved to HSE06's gap, without excitons, local fields, phonons or spin–orbit coupling", "program": "dft", "known_error": "In our tests on 54 crystals with direct gaps over 1.2 eV, it missed the refractive index measured below the gap by 3% on average, while Abbe numbers were about a quarter too high, and absorption near the edge was often only half the measured."}, "notes": ["The onsets share the error of HSE06's gap. In our tests on 35 oxides of early transition metals to which it gave over 4 eV, HSE06's gap was always wider than the measured one, mostly an edge of absorption, by 1.0 eV on average.", "The remaining notes are on the crystal's structure and ground state.", "Nearly all the compounds of Ra from which the hull is built are copies of like elements' compounds, so a missing competing phase is likelier than usual.", "In our tests on thirteen oxides of pentavalent V, the gap in r²SCAN was from 13% narrower than the measured one to 30% wider, and more often wider.", "With spin–orbit coupling a gap in r²SCAN is usually too narrow, so it needn't be nearer the real one than the gap without."], "caution": "Some of these results are doubtful; see the notes after them.", "values": {"refractive_index_at_long_wavelengths": 1.99, "electronic_permittivity": 3.98, "refractive_index_at_589_nm": 2.05, "refractive_index_at_589_nm_by_polarisation": {"across c": 2.05, "along c": 2.06}, "birefringence_at_long_wavelengths": 0.009, "birefringence_at_589_nm": 0.004, "abbe_number": 23, "onset_of_direct_absorption_at_1_per_μm_eV": 4.51, "onset_above_band_gap_eV": 0.4, "onset_of_direct_absorption_at_10_per_μm_eV": 4.83, "direct_absorption_at_589_nm_per_μm": 0, "efficiency_of_an_ideal_solar_cell_0.5_μm_thick_by_direct_absorption_percent": 0.0}, "structure": {"cell": {"a": 5.558, "c": 28.954}, "sites": [["Ra", "3a", 0, 0, 0], ["Ta", "6c", 0, 0, 0.1315], ["V", "6c", 0, 0, 0.4011], ["O", "6c", 0, 0, 0.3443], ["O", "9d", 0.5, 0, 0.5], ["O", "18h", 0.1617, 0.8383, 0.0854]], "relaxed_in": "r²SCAN", "starting_structure": "a guess, made by putting other elements into another crystal's structure, with its cell estimated from like compounds, by learned potentials and a fit to DFT's volumes"}, "ground_state": {"method": "r²SCAN", "program": "dft", "energy_above_hull_meV_per_atom": 0, "magnetic_order": "none"}, "notes_on_the_results": {"notes": ["Every transition is moved up by 1.04 eV, which makes the least direct gap 4.11 eV, as in HSE06. That is also its band gap, to within 0.02 eV.", "The transition across r²SCAN's least direct gap, at Γ, is weak: its Kane energy 2|p|²/m is 0.06 eV, as a mean over polarisations (0.08 across c and 0.00 along c). That is summed over the 2 transitions within about 0.03 eV of the lowest. The first transition at that point whose mean Kane energy is 1 eV or more lies 0.63 eV higher.", "Direct absorption that is under 1 per μm, but can still matter in a thick piece, begins at the least direct gap of 4.11 eV.", "Some polarisation reaches 1 per μm at 4.33 eV, and at 4.68 eV all of them do, a spread of 0.35 eV. By axis, it is first reached at 4.68 eV across c and 4.33 eV along c.", "Up to 11 eV, the mean ε₂, smoothed by 0.1 eV, has peaks of 7.1 at 6.3 eV, 3.8 at 8.2 eV, 4.3 at 9.1 eV and 2.4 at 10.5 eV.", "Spin–orbit coupling, which is left out, narrows the least direct gap by 0.10 eV, and may move the onsets by as much."]}, "run_times": {"this_property": ["HSE06 single point with band energies (16 atoms, 25 k-points, bands at 3 k-points): 24 s on 16 vCPUs (Intel Xeon).", "r²SCAN single point with independent-particle optics, 2 runs (16 atoms, 64 k-points): 25 s (1 k-point for the optics, 52 empty bands) and 7.5 min (79 empty bands, k·p interpolation between the k-points) on 4 vCPUs (Intel Xeon).", "Together these used 38 vCPU-minutes."]}}